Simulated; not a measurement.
{"formula": "NH4AlI4", "space_group": "I4_1/a", "property": "orbital make-up of the electronic states", "method": {"name": "r²SCAN+rVV10, with Löwdin's projections of the states", "program": "our DFT code", "known_error": "In our tests on 61 crystals, our DFT code and VASP agreed within 0.05 eV on a centre and 1 point on a share nine times in ten, but another choice of orbitals often changes a share by 10 to 60% of itself, and typically moves a centre by 0.1 eV, or by 0.3 for an early metal's d and 0.7 for a metal's p."}, "notes": ["Our DFT code projects the states on free atoms' orbitals, made orthogonal by Löwdin's method, and our own script averages over energy, so counts and shares are approximate.", "A shell's centre is the mean energy of the middle 80% of its filled states, over all its element's atoms, and its marks are the means around their 10% and 90% points. Its count includes its share of the bonds, so a formally empty shell has one too.", "Energies are from the valence-band top, and states are counted down to −12 eV. A shell may have gaps between its marks, so its centre is a mean and needn't be a level. Weight in a distant band can pull a mark far out, and the centre too.", "The shares of the highest filled and the lowest empty state are means over any states that are degenerate with them. Those within 0.3 eV can differ, since a flatter band nearby can outweigh that state.", "These states are calculated without spin–orbit coupling, which would split I 5p.", "The remaining notes are on the crystal's structure and ground state.", "In a crystal of molecules, the gap in r²SCAN+rVV10 was typically 35 to 45% narrower than by G₀W₀ in our tests.", "With spin–orbit coupling a gap in r²SCAN+rVV10 is usually too narrow, so it needn't be nearer the real one than the gap without."], "caution": "Some of these results are doubtful; see the notes after them.", "values": {"filled_shells": {"N 2p": {"electrons_per_atom": 4.2, "centre_eV": -8.91, "lower_mark_eV": -9.0, "upper_mark_eV": -8.7}, "H 1s": {"electrons_per_atom": 0.5, "centre_eV": -8.91, "lower_mark_eV": -9.1, "upper_mark_eV": -7.2}, "Al 3p": {"electrons_per_atom": 1.7, "centre_eV": -5.26, "lower_mark_eV": -11.7, "upper_mark_eV": -2.1}, "I 5p": {"electrons_per_atom": 5.4, "centre_eV": -1.37, "lower_mark_eV": -3.1, "upper_mark_eV": -0.3}}, "shares_within_0.3_eV_of_the_valence_band_top_percent": {"I 5p": 99, "the rest": 1}, "shares_within_0.3_eV_of_the_conduction_band_bottom_percent": {"I 5p": 31, "H 1s": 5, "Al 3p": 1, "N 2p": 1, "the rest": 63}, "shares_of_the_highest_filled_state_percent": {"I 5p": 98, "Al 3p": 1, "the rest": 1}, "shares_of_the_lowest_empty_state_percent": {"I 5p": 24, "H 1s": 14, "the rest": 62}}, "structure": {"origin_choice": 2, "cell": {"a": 7.556, "c": 18.01}, "sites": [["N", "4a", 0, 0.25, 0.125], ["H", "16f", 0.0801, 0.1716, 0.0925], ["Al", "4b", 0, 0.25, 0.625], ["I", "16f", 0.135, 0.4931, 0.7056]], "relaxed_in": "r²SCAN+rVV10", "starting_structure": "a calculated one, made by putting other elements into a structure from the Materials Project or the Crystallography Open Database and relaxing it with the learned potential PET-OMat"}, "ground_state": {"method": "r²SCAN+rVV10", "program": "our DFT code", "energy_above_hull_meV_per_atom": 0, "magnetic_order": "none"}, "notes_on_the_results": {"notes": ["What a shell has below the lowest energy that is counted, as in the 2s bands of N, O and F, is left out, so its count can be short. That limit may run through a band here, so the marks and centres of Al 3p may depend on it.", "The rest of the states lies in shells that aren't named, such as most elements' outer s, or in no orbital, as between the atoms. At the conduction-band bottom it is so large that the named shells are a poor description."]}, "run_times": {"this_property": ["Our DFT code, r²SCAN+rVV10 single point with density of states (20 atoms, 4×4×4 k-mesh, 8×8×8 k-mesh for the density of states): 18 s on 16 vCPUs (AMD EPYC)."]}}